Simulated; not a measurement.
{"formula": "Ba3SnP3", "space_group": "Pnma", "property": "plasma frequency and Fermi velocity", "method": {"name": "r²SCAN+rVV10", "program": "The DFT code and BoltzTraP2 26.3.1", "known_error": "In our tests on 28 metals, its plasma frequencies missed the measured ones by 13% in the median and were mostly too high, most of all in the magnets Fe and FeSn, at 1.7 and 2.6 times the measured."}, "notes": ["BoltzTraP2 interpolated the bands from 126 irreducible k-points. The sums over the Fermi surface are at 300 K, without spin–orbit coupling. The plasma frequency is Drude's, unscreened. All electrons are taken to have one mean free path λ, which isn't calculated. Correlations that make electrons heavier are left out."], "caution": "Some of these results are doubtful; see the notes after them.", "values": {"plasma_frequency_eV": 2.34, "rms_fermi_velocity_1e5_m_per_s": 9.79, "resistivity_times_mean_free_path_1e-16_ohm_m2": 87.5, "lowest_plasma_frequency_eV": 0.17, "highest_plasma_frequency_eV": 4.05, "resistivity_times_mean_free_path_along_best_axis_1e-16_ohm_m2": 29.4, "resistivity_times_mean_free_path_along_worst_axis_1e-16_ohm_m2": null}, "structure": {"cell": {"a": 13.22, "b": 4.849, "c": 13.717}, "sites": [["Ba", "4c", 0.0787, 0.25, 0.1075], ["Ba", "4c", 0.2799, 0.25, 0.2991], ["Ba", "4c", 0.3611, 0.25, 0.9937], ["Sn", "4c", 0.0488, 0.25, 0.6946], ["P", "4c", 0.028, 0.25, 0.3425], ["P", "4c", 0.0888, 0.25, 0.8794], ["P", "4c", 0.2343, 0.25, 0.6244]], "relaxed_in": "r²SCAN+rVV10", "starting_structure": "a calculated one from the Alexandria database"}, "ground_state": {"method": "r²SCAN+rVV10", "program": "dft", "energy_above_hull_meV_per_atom": 38, "magnetic_order": "none"}, "notes_on_the_results": {"notes": ["The plasma frequency is 4.05 eV along b, 0.28 along c and 0.17 along a, with a root mean square of 2.34. On their own k-mesh, these sums have 0.069 states per eV and atom at the Fermi level.", "The resistivity times λ is 29.4 × 10⁻¹⁶ Ω m² along b, 6300 along c and 15000 along a, with a harmonic mean of 87.5. A product of over 999 isn't given as a value, since it is only rough, and the k-mesh's noise can make it far too low.", "A plasma frequency under 0.2 eV may be mostly the k-mesh's noise.", "Its free electrons move almost only along one direction. Such a metal often opens a gap by a Peierls distortion, which needs a larger cell or less symmetry than the relaxation allows.", "The remaining notes are on the crystal's structure and ground state.", "The crystal lies 38 meV per atom above another structure of this formula, one from the Materials Project in space group P2_1/c."]}, "run_times": {"this_property": ["r²SCAN+rVV10 single point with band energies, 5 runs (28 atoms, 48 k-points): from 29 s (bands at 24 k-points) to 1.7 min (bands at 320 k-points) on 16 vCPUs, summing to 6.4 min.", "BoltzTraP2, band interpolation and Boltzmann transport, 3 runs (28 atoms, 6 bands): from 2 s (24 irreducible k-points) to 3 s (126 irreducible k-points) on 4 vCPUs (AMD EPYC), summing to 7 s.", "Together these used 1.7 vCPU-hours."]}}